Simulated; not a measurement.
{"formula": "AuZn2Sn4", "space_group": "R-3m", "property": "optical response and colour of a metal", "method": {"name": "r²SCAN", "program": "dft", "known_error": "In our tests on 21 metals, its reflectance near 633 nm missed the measured one by 4 percentage points in the median, but by 19 to 28 in copper, TiN and AuAl₂, and in an earlier test by 38 in VN."}, "notes": ["The spectrum is that of independent particles, without local fields or spin–orbit coupling. The free electrons' damping isn't calculated, but taken as 0.1 eV. The transitions between bands are smeared by 0.1 eV, and their lifetimes, which would smooth peaks and dips, are left out.", "A reflectance is a flat surface's at normal incidence, and the colour is that of its mirror reflection in daylight. They and ε are means over polarisations. The film is free-standing and has that mean ε, and the sunlight is AM1.5G. The sphere is far smaller than the wavelength, and a value for a range is a mean over photon energy.", "The lowest plasmon is taken as the first energy at which ε₁ rises through zero with an ε₂ under 2, or under 5 if that zero is sharp. The strongest peak of energy loss can lie far higher. Over 8 eV ε₁ often grazes zero, so the plasmon can be many eV wide, and another zero could have counted. Its energy hasn't been tested against measurement.", "The remaining notes are on the crystal's structure and ground state.", "r²SCAN puts grey tin, the reference for Sn, about 0.1 eV per atom too far below white tin, the metal (against the real difference in Mehl et al., arXiv:2010.07168). So a metal's formation energy can be about 0.1 eV too high for each Sn atom, as our fit to measured intermetallics also finds, with a wide scatter. That changes its energy above the hull only where elemental Sn is a competing phase."], "structure": {"cell": {"a": 4.526, "c": 27.798}, "sites": [["Au", "3a", 0, 0, 0], ["Zn", "6c", 0, 0, 0.0948], ["Sn", "6c", 0, 0, 0.1981], ["Sn", "6c", 0, 0, 0.3759]], "relaxed_in": "r²SCAN", "starting_structure": "a calculated one from the Alexandria database"}, "values": {"unscreened_plasma_energy_of_free_electrons_eV": 5.45, "least_unscreened_plasma_energy_over_polarisations_eV": 4.93, "polarisation_of_plasmon_and_onset": "across c", "lowest_plasmon_eV": 13.04, "interband_onset_eV": null, "reflectance_percent": {"450 nm": 73, "550 nm": 76, "633 nm": 79, "650 nm": 79}, "permittivity_at_633_nm": {"ε1": -25, "ε2": 23}, "interband_ε2": {"0.5 eV": 167, "0.75 eV": 146, "1 eV": 98, "1.25 eV": 50, "1.5 eV": 37, "2 eV": 22, "3 eV": 12, "5 eV": 3.4}, "plasmonic_quality_−ε1/ε2_at_633_nm": 1.1, "colour_CIELAB": {"L*": 90, "a*": 1, "b*": 3, "C*": 3}, "sunlight_absorbed_by_an_opaque_piece_percent": 21, "daylight_through_a_10_nm_film_percent": 17, "width_of_hyperbolic_range_eV": 0.0, "absorption_of_a_small_sphere_in_water_um2_per_um3": {"400 to 700 nm": 9.6, "700 to 1350 nm": 1.9}, "mean_interband_ε2_from_800_to_2500_nm": 98}, "ground_state": {"method": "r²SCAN", "program": "dft", "energy_above_hull_meV_per_atom": 121, "magnetic_order": "none"}, "notes_on_the_results": {"notes": ["The free electrons' plasma energy is 5.45 eV (5.7 across c and 4.9 along c). The plasmon is given for light polarised across c, where the crystal conducts best. With the transitions between bands, the lowest plasmon lies at 13.04 eV, where that polarisation's ε₁ rises through zero and ε₂, with the free electrons' part, is 0.50.", "Up to 8 eV, the mean ε₂ of the transitions between bands has a local peak of 172 at 0.6 eV. For light polarised across c, the ε₂ of the transitions between bands is already over 1 at 0.3 eV, the lowest energy that is looked at, so no onset is given. A clear window, in which it stays under 1 just above the plasmon, is looked for only where the plasmon lies under 5 eV.", "The absorption of a small sphere of it in water has no strong, clear peak between 0.5 and 5 eV, but rises to 100 μm² per μm³ by 5 eV. The sphere's plasmon needs ε₁ near −3.5 and a small ε₂.", "From 0.35 eV to 0.66 eV, ε₁ is negative for one polarisation and positive for another. But to count as hyperbolic it has to be larger in size than ε₂ in both, and no such range is 0.05 eV wide. Within that stretch it comes nearest at 0.44 eV, where ε is −49 + 188i across c and 44 + 190i along c."]}, "run_times": {"this_property": ["r²SCAN single point with independent-particle optics (7 atoms, 400 k-points, 98 bands, k·p interpolation between the k-points): 96 s on 4 vCPUs (Intel Xeon)."]}}